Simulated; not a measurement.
{"formula": "Ti4N3", "space_group": "Cmmm", "property": "surface energy and work function", "of": {"face": "(2 0 1)", "termination": "Ti4N3, with Ti4N3 at 2.11 Å beneath it as cut"}, "method": {"name": "r²SCAN on a slab", "program": "dft", "known_error": "In our r²SCAN tests, work functions were 0.2 eV too low on average and up to 0.7 (37 faces of 16 crystals), and five elements' mean surface energies within 21% of measurement; compounds' are untested."}, "notes": ["The surface stress is rough: in our test on one face of a metal, it went from 0.8 to 1.9 N/m with the mesh and the thickness.", "The cut breaks 45.1 Ti–Ti (2.85 to 3.11 Å) and 16.9 Ti–N (2.07 to 2.11 Å) bonds per nm², for the two new faces together.", "The slab is bare and stoichiometric. A learned potential (PET-OMat) chose its cut and starting positions, from which r²SCAN relaxed it. A reconstruction may have been missed, and no other thickness was tried."], "structure": {"cell": {"a": 5.959, "b": 8.399, "c": 2.999}, "sites": [["Ti", "4g", 0.2607, 0, 0], ["Ti", "4j", 0, 0.2551, 0.5], ["N", "2c", 0.5, 0, 0.5], ["N", "4e", 0.25, 0.25, 0]], "relaxed_in": "r²SCAN", "starting_structure": "a calculated one from the Alexandria database", "slab": {"atoms": 35, "thickness_A": 10.6, "surface_cell": {"a": 5.96, "b": 5.96, "gamma": 89.6}}}, "values": {"surface_energy_J_per_m2": 1.69, "work_function_eV": 3.0, "tensile_surface_stress_averaged_over_directions_N_per_m": 4.1, "outer_atoms_move_out_from_slab_middle_A": {"Ti": -0.09, "N": 0.09}}, "ground_state": {"method": "r²SCAN", "program": "dft", "energy_above_hull_meV_per_atom": 14, "magnetic_order": "none"}, "run_times": {"this_property": ["The learned potential PET-OMat, first guess at the structure, which DFT may not use (7 atoms): 7 s on 4 vCPUs (AMD EPYC).", "The learned potential PET-OMat, screening and relaxations of candidate slabs, 3 runs (at most 112 atoms): from 48 s (1 face) to 2.6 min (13 faces) on 16 vCPUs (AMD EPYC), summing to 4.5 min.", "r²SCAN relaxation in a fixed cell, 4 runs (cell with vacuum): from 23 s (21 atoms, 91 k-points, 5 steps) to 48 s (42 atoms, 49 k-points, 6 steps) on 16 vCPUs (AMD EPYC), summing to 2.3 min.", "r²SCAN single point, 8 runs: from 12 s (7 atoms, 2,926 k-points) to 48 s (42 atoms, 110 k-points, cell with vacuum) on 16 vCPUs (AMD EPYC), summing to 3.8 min.", "Together these used 2.8 vCPU-hours.", "These runs were for 4 cuts of its faces together."]}}